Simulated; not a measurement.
{"formula": "HoRhIn", "space_group": "P-62m", "property": "relaxed structure and formation energy", "method": {"name": "r²SCAN", "program": "our DFT code", "known_error": "On compounds of trivalent lanthanides with 4f in the core in our tests, it missed measured volumes by 1.5% and five formation enthalpies by 0.1 eV per atom on average. Its competing phases and elements may have used one too. Put on one zero, their energies agreed within 0.13 meV per atom in nine of ten, but about one magnetic run in fifty ended in another state."}, "notes": ["A learned potential took the relaxation's first steps, and DFT finished it. No distortion of lower symmetry was looked for, except any that an order of spins or orbitals brings, so the crystal may be unstable against one.", "The hull is built from a list of measured and predicted phases of these elements, in the same method. Most of those were relaxed by a learned potential and then loosely by DFT, which in a few left the potential's cell as it was.", "The states at the Fermi level are averaged over about 0.1 eV.", "A label such as Rh1 counts that element's sites, in the structure's order.", "The formation energy is relative to hcp Ho (taken without spin, though weak 5d moments would lower it by about 20 meV per atom), fcc Rh and tetragonal In.", "A real form can lie above another if it is made at high pressure or temperature. DFT can also misrank two forms, as r²SCAN puts rutile above anatase, and hcp Co above bcc.", "Ho is calculated as trivalent, with its 4f electrons held in the core, so their moment and levels are left out. Its PAW file is pslibrary's, regenerated with an added f projector that was set by agreement with VASP.", "Holding 4f in the core leaves false steps in formation energy from one lanthanide to the next. The energy above the hull mostly cancels these steps. A frozen 4f shell overstates the lanthanides' contraction. In our r²SCAN tests against measured cells, insulators' volumes were typically 2% too large with Pr or Nd and 1 to 2% too small with Dy to Tm, against 0.5% too large with Y, La or Lu."], "structure": {"cell": {"a": 7.457, "c": 3.88}, "sites": [["Ho", "3f", 0.4062, 0, 0], ["Rh", "1a", 0, 0, 0], ["Rh", "2d", "1/3", "2/3", 0.5], ["In", "3g", 0.7428, 0, 0.5]], "relaxed_in": "r²SCAN", "before_relaxation": {"source": "a measured one from the Crystallography Open Database", "space_group": "P-62m", "cell": {"a": 7.472, "c": 3.857}, "sites": [["Ho", "3f", 0.4061, 0, 0], ["Rh", "1a", 0, 0, 0], ["Rh", "2d", "1/3", "2/3", 0.5], ["In", "3g", 0.7428, 0, 0.5]]}}, "values": {"formation_energy_eV_per_atom": -0.858, "energy_above_hull_meV_per_atom": 7, "band_gap_eV": 0.0, "states_at_fermi_level_per_eV_per_atom": 0.58, "unenhanced_sommerfeld_coefficient_mJ_per_K2_per_mol_of_atoms": 1.36, "density_g_per_cm3": 10.2, "volume_Å3_per_atom": 20.76, "magnetic_order_without_4f_moments": "none", "dimensions_of_bonding": 3, "is_polar": false, "nearest_neighbours_Å": {"Rh–In": 2.73, "Ho–Rh": 2.98}, "neighbours": {"Ho": "5 Rh (4 at 2.98 and 1 at 3.03 Å) and 6 In (2 at 3.17 and 4 at 3.29 Å)", "Rh1": "6 In at 2.73 Å and 3 Ho at 3.03 Å", "Rh2": "3 In at 2.81 Å and 6 Ho at 2.98 Å", "In": "4 Rh (2 at 2.73 and 2 at 2.81 Å), 6 Ho (2 at 3.17 and 4 at 3.29 Å) and 2 In at 3.32 Å"}, "shortest_distances_of_other_pairs_Å": {"Ho–Ho": 3.88, "Rh–Rh": 3.88}, "lowest_mixture_of_other_formulas": [{"formula": "Ho3Rh2In4", "space_group": "P-6", "share_of_atoms": 0.6, "formation_energy_eV_per_atom": -0.802, "structure_is_from": "OQMD"}, {"formula": "HoRh2In", "space_group": "P4/mmm", "share_of_atoms": 0.267, "formation_energy_eV_per_atom": -0.883, "structure_is_from": "Alexandria"}, {"formula": "HoRh", "space_group": "Pm-3m", "share_of_atoms": 0.133, "formation_energy_eV_per_atom": -0.983, "structure_is_from": "the Materials Project"}], "energy_above_that_mixture_meV_per_atom": -10}, "measured": ["Measured at an unlisted temperature: a = 7.472 Å and c = 3.857 Å (Lukachuk et al., Intermetallics 11, 581, 2003; COD 1534762). The relaxed volume is 0.2% larger. In the measured cell, the relaxed fractional coordinates put every atom within 0.01 Å of its measured place.", "Measured: volume 20.72 Å³/atom (diffraction)."], "notes_on_the_results": {"notes": ["The crystal lies 7 meV per atom above another structure of this formula, one built by analogy with a form of LuRhIn, in space group Pnma. That structure has a formation energy of −0.865 eV per atom and 20.8 Å³ per atom, and is listed with 12 atoms in its primitive cell. On its own mesh of k-points, that structure's gap is zero in r²SCAN.", "The relaxed crystal is itself among the listed phases, one from the Materials Project, and the Materials Project or the COD lists a sample in its space group.", "No lower state came from starting with parallel or opposed spins."]}, "run_times": {"relaxation_and_ground_state": ["Our DFT code, r²SCAN single point, 11 runs (9 atoms): from 12 s (225 k-points, light settings) to 29 s (637 k-points) on 4 vCPUs (AMD EPYC), summing to 3.6 min.", "Our DFT code, r²SCAN single point, 3 runs (18 atoms, spin-polarised, light settings): from 17 s (5×5×5 k-mesh) to 39 s (180 k-points) on 16 vCPUs (AMD EPYC), summing to 85 s.", "Our DFT code, r²SCAN relaxation (9 atoms, 250 k-points, 4 steps): 18 s on 4 vCPUs (AMD EPYC).", "Our DFT code, r²SCAN relaxation (9 atoms, 637 k-points, 5 steps): 18 s on 16 vCPUs (AMD EPYC).", "Our DFT code, r²SCAN single point with band energies (9 atoms, 270 k-points, bands at 128 k-points): 15 s on 16 vCPUs (AMD EPYC).", "Together these used 47 vCPU-minutes."]}}